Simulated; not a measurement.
{"material": "amorphous SiO₂/largely crystalline HfO₂ with an oxide layer of 75% V and 25% Sc", "family": "dipole layers between amorphous silica and largely crystalline hafnia", "design": {"dopant": "V", "codopant": "Sc", "share": 25}, "added_cations_1e14_per_cm2": {"Sc": 1.81, "V": 5.44}, "method": "Learned potentials made this structure. NEP89 quenched the two films, and PET-MAD relaxed them, and then, with every mass set to 25 u, melted the middle of the stack at 5000 K, held it at 3200 K for 4.5 ps, cooled it to 1400 K in 9 ps and then to 100 K, and relaxed it. r²SCAN at 500 eV (PAW, Γ point, dipole correction) then relaxed it for up to 12 steps, towards 0.12 eV/Å. Atoms tagged 0 stayed where the potentials put them, and those tagged 2 moved as one body. The undoped stacks' and crystalline oxides' values were calculated beforehand in the DFT code, with the same PAW files. A threshold shift is the vacuum step of a blank, which is the same stack with a layer of HfO₂, less this stack's.", "check_against_measurements": "This method missed its check: for six elements, differences between mean shifts were 0.32 V off, where 0.25 was allowed and predicting no change gives 0.44. That supports a large change's direction, and not its size. The other quantities are unchecked. Measured with Sc alone, in other stacks: −0.05 V for a whole film of its oxide, with fixed charge taken out (Adachi et al., ECS Transactions 11(4), 157, 2007). No measured shift was compared for V.", "limits": "There is no silicon channel, gate metal or fixed charge, and the layer was put at the interface by hand. The potentials have no explicit long-range electrostatics. PET-MAD's energies favour large dipoles more than r²SCAN's do, so it probably exaggerates differences between layers. The slab's free faces can set its gap. The melt's height is fixed by an assumed volume for each oxide, which the added thickness mostly repeats.", "note": "This is one small glass. Its step scatters from glass to glass by 0.6 to 1.2 V, depending on the layer, so only the mean of many is a prediction. A state's shares are as the DFT code divides it among the atoms, and another division would give other shares.", "zero_of_the_shifts": "The blank only adds HfO₂ to HfO₂, which should shift nothing, yet its vacuum step lies 0.26 ± 0.05 V from that of the stack with no layer, for an unknown cause. So the zero of these shifts is unsure by about that much, and those from the blank were mostly more negative than the measured ones. This layer's mean shift is negative from the blank and positive from the stack with no layer, so the calculation doesn't show which way it moves a threshold.", "threshold_shift_of_all_cells_V": {"mean": -0.127, "standard_error": 0.072, "cells": 121, "mean_from_the_stack_with_no_layer": 0.141}, "r2SCAN": {"vacuum_step_hafnia_less_silica_eV": -1.833, "slab_gap_eV": 1.437, "highest_filled_state_shares": {"Si": 0.02, "O": 0.95, "Hf": 0.0, "V": 0.02, "Sc": 0.01}, "lowest_empty_state_shares": {"Si": 0.0, "O": 0.24, "Hf": 0.03, "V": 0.73, "Sc": 0.0}, "threshold_shift_V": 0.566, "largest_force_left_eV_per_angstrom": 0.054, "dopants": {"Sc": {"effective_coordination_number": 4.71, "oxygen_bond_angstrom": 2.064, "share_of_its_oxygens_on_Si": 0.3, "share_of_its_oxygens_on_Hf": 0.4}, "V": {"effective_coordination_number": 4.27, "oxygen_bond_angstrom": 1.748, "share_of_its_oxygens_on_Si": 0.31, "share_of_its_oxygens_on_Hf": 0.54}}, "Si_O_Si_bridges": 43, "oxygens_on_one_Si": 10, "O_O_bonds": 0}, "structure_from_the_learned_potentials": {"cell_angstrom": [10.5, 10.5, 30.0], "elements": "Si O Si O O O O O O Si O O Si O O O Si O O O Si O O O Si O O O O O Si O Si Si Si Si Si Si O O O O O Si Si O O O Si O O Si O Si Si O O Si O Si O O O O Si O O O O O Si O O O O Hf O O O O Hf O O Hf O Hf Hf O O O O O Hf O Hf O Hf O Hf Hf Hf O Hf O Hf O Hf O Hf O O Hf O O Hf O Hf O O O O O O Hf Hf Hf Hf O O O O Hf O O O O O O O O O Hf O O O O O V Sc V O O O O O Sc V V O O O O O O O O V O O V", "tags": "11010110011110111000000011111010111100011100100100101001100110111001000112222112122212121111211211121212221122211211221112111221122222221111221211111111111111111111111111", "positions_angstrom": [[8.588, 3.019, 11.645], [5.765, 1.494, 19.324], [9.562, 9.841, 6.615], [10.376, 6.842, 11.436], [8.583, 8.67, 6.007], [10.097, 2.553, 12.101], [1.896, 1.555, 11.723], [3.155, 3.699, 8.17], [9.185, 4.072, 5.91], [3.307, 4.957, 11.642], [0.664, 9.354, 11.82], [9.245, 8.553, 14.976], [8.039, 8.084, 9.687], [2.905, 9.26, 7.903], [2.692, 10.259, 10.255], [5.794, 2.867, 10.34], [2.834, 8.88, 9.448], [1.441, 1.63, 7.606], [7.373, 2.01, 6.09], [2.531, 6.176, 7.62], [7.741, 3.559, 6.541], [5.068, 5.57, 7.9], [2.299, 7.861, 5.68], [6.284, 1.317, 8.361], [10.39, 8.919, 16.114], [1.077, 3.027, 9.838], [9.526, 8.736, 9.758], [4.584, 4.108, 12.213], [6.947, 9.021, 13.543], [8.574, 0.166, 7.632], [6.949, 8.002, 12.29], [7.752, 3.458, 8.197], [4.072, 7.745, 11.691], [6.986, 2.479, 9.299], [5.613, 2.818, 12.0], [7.653, 8.909, 14.999], [7.122, 0.737, 7.105], [2.515, 6.272, 6.002], [0.587, 4.054, 7.626], [3.164, 6.488, 12.211], [5.014, 1.523, 12.759], [3.486, 5.274, 10.056], [2.121, 0.061, 5.702], [1.067, 1.28, 6.037], [8.91, 6.146, 11.439], [4.037, 5.784, 5.526], [10.129, 0.573, 5.703], [1.52, 7.964, 9.735], [3.575, 5.255, 8.454], [0.416, 9.106, 7.127], [7.203, 2.981, 12.523], [7.108, 8.424, 6.706], [8.943, 4.581, 11.481], [5.492, 5.781, 6.34], [1.964, 9.177, 6.577], [7.222, 8.804, 10.9], [5.535, 7.285, 12.162], [1.657, 3.068, 8.342], [7.347, 8.009, 8.266], [1.063, 2.89, 11.44], [8.165, 6.513, 10.054], [6.373, 9.893, 6.547], [4.057, 7.994, 10.06], [1.914, 4.166, 11.996], [0.263, 8.227, 10.683], [0.985, 2.749, 5.328], [1.237, 5.369, 5.454], [8.255, 2.18, 10.291], [6.233, 7.219, 6.074], [6.572, 4.59, 6.014], [0.334, 4.105, 6.025], [8.056, 6.862, 12.625], [5.631, 3.8, 19.011], [2.345, 8.249, 22.852], [0.582, 3.316, 24.667], [4.094, 7.136, 23.138], [5.84, 5.729, 22.653], [0.755, 1.675, 20.689], [3.99, 1.692, 21.057], [7.598, 0.509, 24.604], [5.832, 10.46, 20.608], [4.09, 3.32, 24.665], [0.588, 0.507, 24.61], [4.088, 1.885, 23.14], [5.744, 8.689, 19.401], [0.594, 7.133, 23.145], [9.276, 5.34, 20.599], [7.586, 3.318, 24.663], [7.495, 4.314, 20.609], [3.825, 8.294, 17.278], [0.63, 9.61, 20.938], [7.643, 2.11, 17.205], [9.336, 4.468, 24.24], [9.362, 1.576, 18.977], [5.764, 5.512, 20.352], [2.332, 0.472, 22.655], [9.42, 0.257, 20.548], [4.029, 6.851, 21.046], [7.714, 8.169, 19.379], [2.336, 4.468, 24.24], [2.303, 0.235, 20.503], [5.838, 3.0, 22.845], [0.561, 8.085, 19.447], [4.086, 5.759, 24.606], [0.584, 1.882, 23.138], [4.1, 8.568, 24.667], [3.057, 5.2, 17.382], [0.615, 6.838, 21.06], [5.839, 4.469, 24.234], [7.594, 8.568, 24.664], [5.844, 8.252, 22.843], [3.832, 8.051, 19.301], [9.211, 4.1, 18.75], [9.337, 5.728, 22.659], [2.413, 5.374, 20.562], [7.649, 9.582, 20.872], [9.347, 9.721, 24.236], [9.348, 8.25, 22.851], [3.507, 3.335, 16.688], [3.275, 1.357, 18.779], [9.442, 9.229, 19.184], [0.599, 8.565, 24.672], [9.368, 6.688, 19.136], [0.47, 3.0, 18.886], [7.532, 2.708, 19.26], [7.589, 1.884, 23.134], [5.847, 9.718, 24.235], [7.508, 6.847, 20.968], [4.22, 4.196, 20.958], [5.841, 0.476, 22.653], [7.585, 5.761, 24.612], [7.594, 7.135, 23.139], [4.091, 0.509, 24.608], [2.335, 2.996, 22.855], [9.342, 0.475, 22.648], [2.33, 5.724, 22.657], [3.978, 9.607, 20.801], [5.239, 5.499, 16.403], [2.686, 3.745, 19.157], [0.578, 4.349, 20.51], [0.588, 5.757, 24.617], [2.345, 9.718, 24.24], [7.72, 1.622, 20.985], [9.336, 3.003, 22.846], [9.832, 10.359, 16.685], [1.241, 1.879, 17.248], [8.091, 5.405, 16.308], [4.292, 2.816, 19.688], [4.281, 0.08, 13.966], [6.67, 6.246, 16.724], [1.43, 9.015, 15.6], [7.413, 10.436, 15.527], [3.687, 9.202, 12.308], [4.301, 5.96, 18.856], [6.798, 6.431, 18.468], [9.816, 5.688, 17.37], [2.976, 8.113, 15.832], [2.1, 10.361, 11.987], [6.866, 7.852, 15.961], [4.099, 8.599, 14.73], [2.629, 6.416, 15.825], [0.976, 4.607, 17.458], [2.354, 0.161, 13.63], [3.604, 0.727, 15.918], [10.442, 7.695, 17.191], [7.408, 10.064, 18.118], [8.174, 0.516, 17.014], [2.173, 9.272, 19.027], [2.032, 6.622, 18.943], [2.926, 1.763, 17.048]]}, "structure_after_r2SCAN": {"cell_angstrom": [10.5, 10.5, 30.0], "elements": "Si O Si O O O O O O Si O O Si O O O Si O O O Si O O O Si O O O O O Si O Si Si Si Si Si Si O O O O O Si Si O O O Si O O Si O Si Si O O Si O Si O O O O Si O O O O O Si O O O O Hf O O O O Hf O O Hf O Hf Hf O O O O O Hf O Hf O Hf O Hf Hf Hf O Hf O Hf O Hf O Hf O O Hf O O Hf O Hf O O O O O O Hf Hf Hf Hf O O O O Hf O O O O O O O O O Hf O O O O O V Sc V O O O O O Sc V V O O O O O O O O V O O V", "tags": "11010110011110111000000011111010111100011100100100101001100110111001000112222112122212121111211211121212221122211211221112111221122222221111221211111111111111111111111111", "positions_angstrom": [[8.728, 3.02, 11.581], [6.641, 1.861, 19.55], [9.562, 9.841, 6.615], [10.361, 6.965, 11.492], [8.583, 8.67, 6.007], [10.223, 2.535, 12.093], [2.151, 1.714, 11.736], [3.155, 3.699, 8.17], [9.185, 4.072, 5.91], [3.414, 5.077, 11.637], [0.624, 9.496, 11.775], [10.078, 8.815, 15.067], [8.148, 8.052, 9.63], [2.905, 9.26, 7.903], [2.666, 10.32, 10.286], [5.862, 2.911, 10.335], [2.893, 8.946, 9.483], [1.441, 1.63, 7.606], [7.373, 2.01, 6.09], [2.531, 6.176, 7.62], [7.741, 3.559, 6.541], [5.068, 5.57, 7.9], [2.299, 7.861, 5.68], [6.284, 1.317, 8.361], [11.15, 9.23, 16.253], [1.114, 3.058, 9.849], [9.622, 8.74, 9.651], [4.716, 4.246, 12.185], [7.822, 9.005, 13.503], [8.574, 0.166, 7.632], [7.189, 8.04, 12.369], [7.752, 3.458, 8.197], [4.172, 7.96, 11.81], [7.027, 2.465, 9.294], [5.735, 2.952, 11.989], [8.462, 9.104, 14.972], [7.122, 0.737, 7.105], [2.515, 6.272, 6.002], [0.587, 4.054, 7.626], [3.376, 6.598, 12.244], [5.12, 1.689, 12.792], [3.522, 5.369, 10.046], [2.121, 0.061, 5.702], [1.067, 1.28, 6.037], [8.986, 6.102, 11.344], [4.037, 5.784, 5.526], [10.129, 0.573, 5.703], [1.626, 7.976, 9.829], [3.575, 5.255, 8.454], [0.416, 9.106, 7.127], [7.34, 3.108, 12.464], [7.108, 8.424, 6.706], [9.181, 4.544, 11.302], [5.492, 5.781, 6.34], [1.964, 9.177, 6.577], [7.392, 8.715, 10.905], [5.619, 7.799, 12.496], [1.657, 3.068, 8.342], [7.347, 8.009, 8.266], [1.192, 2.964, 11.45], [8.333, 6.474, 9.92], [6.373, 9.893, 6.547], [4.177, 8.185, 10.175], [2.01, 4.287, 11.984], [0.305, 8.299, 10.675], [0.985, 2.749, 5.328], [1.237, 5.369, 5.454], [8.311, 2.138, 10.272], [6.233, 7.219, 6.074], [6.572, 4.59, 6.014], [0.334, 4.105, 6.025], [7.963, 6.613, 12.501], [6.458, 4.19, 19.212], [3.235, 8.68, 23.11], [1.472, 3.747, 24.925], [4.984, 7.566, 23.397], [6.729, 6.16, 22.911], [1.668, 2.116, 20.978], [4.899, 2.107, 21.3], [8.488, 0.94, 24.862], [6.706, 10.878, 20.887], [4.98, 3.751, 24.923], [1.478, 0.938, 24.868], [4.977, 2.315, 23.398], [6.632, 9.12, 19.688], [1.484, 7.564, 23.403], [10.073, 5.76, 20.855], [8.475, 3.749, 24.921], [8.318, 4.708, 20.824], [4.731, 8.759, 17.487], [1.519, 10.041, 21.19], [8.486, 2.287, 17.44], [10.226, 4.899, 24.498], [10.244, 2.062, 19.33], [6.628, 5.939, 20.586], [3.222, 0.903, 22.913], [10.306, 0.685, 20.81], [4.905, 7.284, 21.292], [8.61, 8.604, 19.575], [3.225, 4.898, 24.498], [3.187, 0.666, 20.75], [6.727, 3.431, 23.103], [1.441, 8.521, 19.701], [4.976, 6.19, 24.864], [1.473, 2.313, 23.396], [4.99, 8.998, 24.925], [3.925, 5.616, 17.644], [1.559, 7.301, 21.322], [6.728, 4.9, 24.492], [8.483, 8.999, 24.923], [6.734, 8.683, 23.102], [4.726, 8.499, 19.53], [10.041, 4.537, 19.002], [10.226, 6.159, 22.917], [3.265, 5.841, 20.827], [8.545, 10.016, 21.072], [10.236, 10.151, 24.494], [10.237, 8.681, 23.11], [4.241, 3.732, 16.899], [4.127, 1.808, 18.988], [10.338, 9.695, 19.409], [1.488, 8.996, 24.93], [10.268, 7.118, 19.424], [1.314, 3.47, 19.191], [8.396, 3.064, 19.479], [8.479, 2.315, 23.392], [6.736, 10.148, 24.493], [8.382, 7.251, 21.205], [5.106, 4.616, 21.201], [6.731, 0.906, 22.911], [8.474, 6.192, 24.87], [8.483, 7.566, 23.397], [4.98, 0.94, 24.866], [3.225, 3.427, 23.113], [10.232, 0.906, 22.907], [3.22, 6.155, 22.915], [4.845, 10.035, 21.055], [6.067, 5.818, 16.677], [3.558, 4.208, 19.431], [1.42, 4.818, 20.784], [1.478, 6.188, 24.875], [3.235, 10.149, 24.498], [8.556, 2.037, 21.243], [10.226, 3.433, 23.105], [10.594, 10.698, 16.768], [1.984, 2.332, 17.549], [8.907, 5.688, 16.552], [5.149, 3.239, 19.928], [4.194, 0.422, 14.006], [7.511, 6.581, 16.909], [2.242, 9.348, 15.906], [8.212, 10.658, 15.456], [3.558, 9.337, 12.446], [5.194, 6.406, 19.1], [7.687, 6.89, 18.637], [10.627, 6.071, 17.619], [3.817, 8.531, 16.083], [2.066, 10.477, 12.019], [7.676, 8.09, 15.985], [4.767, 9.108, 14.852], [3.507, 6.835, 16.091], [1.825, 5.059, 17.761], [2.217, 0.327, 13.69], [4.027, 1.16, 15.988], [11.156, 8.063, 17.378], [8.277, 10.14, 18.066], [8.901, 0.717, 16.981], [3.053, 9.709, 19.269], [2.921, 7.066, 19.182], [3.635, 2.184, 17.259]]}, "run_times": ["melt and quench of 2 cells with the learned potential PET-MAD, 64 runs (170 atoms): 3,135 to 6,532 s each on 4 vCPUs (AMD EPYC).", "r²SCAN relaxation, 127 runs (170 atoms): 95 to 1,466 s each on 16 vCPUs (AMD EPYC, Intel Xeon).", "HSE06 single point, 4 runs (170 atoms): 606 to 835 s each on 16 vCPUs (AMD EPYC)."]}